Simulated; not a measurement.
{"formula": "ZrNb2Mn3", "space_group": "P4/mmm", "property": "relaxed structure and formation energy", "method": {"name": "r²SCAN", "program": "dft", "known_error": "On magnetic metals in our tests, it missed measured formation enthalpies by 0.08 eV per atom and volumes by 2% on average. Its competing phases and elements may have used any of our builds. Put on one zero, their energies agreed within 0.13 meV per atom in nine of ten, but about one magnetic run in fifty ended in another state."}, "notes": ["A learned potential took the relaxation's first steps, and DFT finished it. No distortion of lower symmetry was looked for, except any that an order of spins or orbitals brings, so the crystal may be unstable against one.", "The hull is built from a list of measured and predicted phases of these elements, in the same method. Most of those were relaxed by a learned potential and then loosely by DFT, which in a few left the potential's cell as it was.", "In our tests the cohesive energies of 22 transition metals missed by 0.4 eV per atom on average, and a compound carries its elements' errors in proportion.", "The states at the Fermi level are averaged over about 0.1 eV.", "A label such as Mn1 counts that element's sites, in the structure's order.", "The formation energy is relative to ω-Zr (lower in r²SCAN than its usual form), bcc Nb and antiferromagnetic δ-Mn (lower in r²SCAN than its usual form).", "Our list of phases has no other structure of this formula, so none was compared.", "r²SCAN can give a metal moments that are too large, or that the real one lacks, and can choose the wrong order.", "r²SCAN's large moments on Mn made several metals' volumes over 5% too large in our tests."], "caution": "Some of these results are doubtful; see the notes after them.", "structure": {"cell": {"a": 3.177, "c": 9.89}, "sites": [["Zr", "1a", 0, 0, 0], ["Nb", "2g", 0, 0, 0.3412], ["Mn", "1d", 0.5, 0.5, 0.5], ["Mn", "2h", 0.5, 0.5, 0.1978]], "relaxed_in": "r²SCAN", "before_relaxation": {"source": "a calculated one from the Alexandria database", "space_group": "P4/mmm", "cell": {"a": 3.103, "c": 9.361}, "sites": [["Zr", "1a", 0, 0, 0], ["Nb", "2g", 0, 0, 0.3356], ["Mn", "1d", 0.5, 0.5, 0.5], ["Mn", "2h", 0.5, 0.5, 0.1793]]}}, "values": {"formation_energy_eV_per_atom": 0.053, "energy_above_hull_meV_per_atom": 148, "cohesive_energy_eV_per_atom": 4.65, "band_gap_eV": 0.0, "states_at_fermi_level_per_eV_per_atom": 0.87, "unenhanced_sommerfeld_coefficient_mJ_per_K2_per_mol_of_atoms": 2.04, "density_g_per_cm3": 7.35, "volume_Å3_per_atom": 16.64, "magnetic_order": "ferrimagnetic", "kind_of_order_is_decided_in_this_method": false, "net_moment_μB_per_formula_unit": 4.76, "dimensions_of_bonding": 3, "is_polar": false, "nearest_neighbours_Å": {"Nb–Mn": 2.66, "Zr–Mn": 2.98}, "neighbours": {"Zr": "8 Mn at 2.98 Å, 4 Zr at 3.18 Å and 2 Nb at 3.37 Å", "Nb": "8 Mn (4 at 2.66 and 4 at 2.74 Å), 5 Nb (1 at 3.14 and 4 at 3.18 Å) and 1 Zr at 3.37 Å", "Mn1": "8 Nb at 2.74 Å and 6 Mn (2 at 2.99 and 4 at 3.18 Å)", "Mn2": "4 Nb at 2.66 Å, 4 Zr at 2.98 Å and 5 Mn (1 at 2.99 and 4 at 3.18 Å)"}, "lowest_mixture_of_other_formulas": [{"formula": "ZrMn2", "space_group": "P6_3/mmc", "share_of_atoms": 0.5, "formation_energy_eV_per_atom": -0.171, "structure_is_from": "the Materials Project"}, {"formula": "NbMn2", "space_group": "Ama2", "share_of_atoms": 0.25, "formation_energy_eV_per_atom": -0.037}, {"formula": "Nb", "share_of_atoms": 0.25}], "energy_above_that_mixture_meV_per_atom": 148}, "notes_on_the_results": {"notes": ["The magnetic order is undecided, since the lowest states are too close to rank with confidence."]}, "run_times": {"relaxation_and_ground_state": ["The learned potential PET-OMat, first guess at the structure, which DFT may not use (6 atoms): 8 s on 4 vCPUs (AMD EPYC).", "r²SCAN single point, 28 runs: from 5 s (6 atoms, 588 k-points, light settings) to 58 s (12 atoms, 324 k-points, spin-polarised, light settings) on 4 vCPUs (AMD EPYC), summing to 11 min.", "r²SCAN single point, 6 runs (12 atoms, spin-polarised): from 13 s (216 k-points, light settings) to 34 s (300 k-points, light settings) on 16 vCPUs (AMD EPYC), summing to 2.1 min.", "r²SCAN relaxation (6 atoms, 432 k-points, 5 steps): 12 s on 4 vCPUs (AMD EPYC).", "r²SCAN relaxation, 6 runs: from 8 s (6 atoms, 972 k-points, 5 steps) to 40 s (12 atoms, 196 k-points, spin-polarised, 11 steps) on 16 vCPUs (AMD EPYC), summing to 1.8 min.", "r²SCAN single point, 7 runs (spin-polarised, light settings): from 22 s (6 atoms, 486 k-points) to 4.8 min (12 atoms, 216 k-points) on 4 vCPUs (AMD EPYC), summing to 7.5 min.", "r²SCAN single point with band energies (6 atoms, 864 k-points, bands at 207 k-points, spin-polarised): 12 s on 16 vCPUs (AMD EPYC).", "Together these used 2.3 vCPU-hours."]}}